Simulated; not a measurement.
{"series": "CH2C(C)CH2* → CH2C(C)CH* + H*, on the clean faces of conductors", "what_changes": "the face", "about": "These values are gathered from the members' own records, and the series may have further members that aren't given here. A pair of members is compared in the methods that have both. The methods disagree on it if two put it in opposite orders, each by more than any stated margin, and it's otherwise too close to tell if one is within that margin. Signs are counted likewise. A percentage is null where the mean size is within the margin. Agreement between methods doesn't show that they're right.", "quantities": [{"quantity": "the reaction's energy, in eV", "methods_and_checks": ["Plane-wave PAW DFT. rev-vdW-DF2 made the structures and vibrations, from starts that learned potentials proposed, and r²SCAN+rVV10, optB88-vdW and RPBE are single points on those structures. optB88-vdW is close kin to rev-vdW-DF2, so their agreement shows little, and RPBE has no dispersion, so it binds large fragments too weakly. A star marks what is adsorbed. Each fragment is alone in its cell on a clean face, where a film that grows is crowded and rough. Energies are electronic, with no zero-point energy unless they say so. Against 9 binding energies of H, O and small molecules on Ru, Rh and Ir, derived from measurements, the mean absolute error was 0.33 eV (29% of the mean size) in rev-vdW-DF2, 0.49 (43%) in r²SCAN+rVV10, 0.33 (29%) in optB88-vdW and 0.29 (25%) in RPBE. In rev-vdW-DF2, all of them were too strong. RPBE's error is mostly that of NH₃ and two alkanes, which it binds too weakly or not at all. In rev-vdW-DF2, 7 differences between them of over 0.2 eV (0.61 on average) were 25% off, and 100% had the right sign. So rev-vdW-DF2 missed our pass mark (0.2 eV and 25%, with differences under 50% off and 85% right in sign). Trends between faces are barely tested. No measured case had a halogen, a precursor or a large ligand, or was on Mo or a compound."], "members": [{"member": "D0₂₃-ZrAl₃(110)", "rev-vdW-DF2": 0.1, "r²SCAN+rVV10": 0.11, "optB88-vdW": 0.12, "RPBE": 0.15}, {"member": "Mo(111)", "rev-vdW-DF2": -0.4, "r²SCAN+rVV10": -0.52, "optB88-vdW": -0.33, "RPBE": -0.27}, {"member": "Ru(0001)", "rev-vdW-DF2": 0.1, "r²SCAN+rVV10": 0.06, "optB88-vdW": 0.21, "RPBE": 0.19}, {"member": "Ru(10-11)", "rev-vdW-DF2": -0.15, "r²SCAN+rVV10": -0.22, "optB88-vdW": -0.02, "RPBE": 0.01}, {"member": "Ru(10-15)", "rev-vdW-DF2": 0.58, "r²SCAN+rVV10": 0.55, "optB88-vdW": 0.63, "RPBE": 0.62}, {"member": "RuAl(100)", "rev-vdW-DF2": 1.47, "r²SCAN+rVV10": 1.7, "optB88-vdW": 1.45, "RPBE": 1.54}, {"member": "RuAl(110)", "rev-vdW-DF2": -0.04, "r²SCAN+rVV10": -0.18, "optB88-vdW": 0.03, "RPBE": 0.02}, {"member": "tetragonal MoSi₂(112)", "note": "CH2C(C)CH* moves an atom of the slab by 0.79 Å, so it doesn't simply lie on the face as that was cut.", "rev-vdW-DF2": -0.22, "r²SCAN+rVV10": -0.31, "optB88-vdW": -0.16, "RPBE": 0.05}, {"member": "η₂-CuAl(001)", "rev-vdW-DF2": 1.19, "r²SCAN+rVV10": 1.38, "optB88-vdW": 1.08, "RPBE": 1.24}], "agreement": {"margin": 0.05, "all methods but RPBE": {"on_each_member's_sign": {"agree": 7, "disagree": 0, "too_close_to_tell": 2}, "on_each_pair's_order": {"agree": 34, "disagree": 0, "too_close_to_tell": 2}}, "all methods": {"on_each_member's_sign": {"agree": 6, "disagree": 0, "too_close_to_tell": 3}, "on_each_pair's_order": {"agree": 32, "disagree": 0, "too_close_to_tell": 4}}, "r²SCAN+rVV10 against rev-vdW-DF2": {"on_each_member's_sign": {"agree": 8, "disagree": 0, "too_close_to_tell": 1}, "on_each_pair's_order": {"agree": 34, "disagree": 0, "too_close_to_tell": 2}, "mean_difference": -0.00667, "mean_absolute_difference_as_percent_of_the_mean_size": 21.6, "mean_absolute_difference_in_changes_between_members_as_percent_of_their_mean_size": 19.9}, "optB88-vdW against rev-vdW-DF2": {"on_each_member's_sign": {"agree": 7, "disagree": 0, "too_close_to_tell": 2}, "on_each_pair's_order": {"agree": 34, "disagree": 0, "too_close_to_tell": 2}, "mean_difference": 0.0422, "mean_absolute_difference_as_percent_of_the_mean_size": 15.1, "mean_absolute_difference_in_changes_between_members_as_percent_of_their_mean_size": 11.0}, "RPBE against rev-vdW-DF2": {"on_each_member's_sign": {"agree": 6, "disagree": 0, "too_close_to_tell": 3}, "on_each_pair's_order": {"agree": 32, "disagree": 0, "too_close_to_tell": 4}, "mean_difference": 0.102, "mean_absolute_difference_as_percent_of_the_mean_size": 21.6, "mean_absolute_difference_in_changes_between_members_as_percent_of_their_mean_size": 10.8}}}, {"quantity": "the barrier, as the rise from the reactants to the highest of them, the top and the products, in eV", "methods_and_checks": ["Plane-wave PAW DFT. rev-vdW-DF2 made the structures and vibrations, from starts that learned potentials proposed, and r²SCAN+rVV10, optB88-vdW and RPBE are single points on those structures. optB88-vdW is close kin to rev-vdW-DF2, so their agreement shows little, and RPBE has no dispersion, so it binds large fragments too weakly. A star marks what is adsorbed. Each fragment is alone in its cell on a clean face, where a film that grows is crowded and rough. Energies are electronic, with no zero-point energy unless they say so. Against 15 barriers of small molecules on Ru, Rh, Ir and NiAl, derived from measurements (three are those of functionals that match molecular beams, one of them RPBE), the mean absolute error was 0.41 eV (46% of the mean size) in rev-vdW-DF2, 0.50 (55%) in r²SCAN+rVV10, 0.35 (39%) in optB88-vdW and 0.16 (18%) in RPBE. On average rev-vdW-DF2 put the 7 from the gas 0.56 eV (77%) too low, the 5 splittings on the surface 0.29 eV (31%) too low and the 3 recombinations 0.28 eV (22%) too high. In rev-vdW-DF2, 29 differences between them of over 0.2 eV (0.87 on average) were 58% off, and 86% had the right sign. So rev-vdW-DF2 missed our pass mark (0.2 eV and 25%, with differences under 50% off and 85% right in sign). RPBE met it. Trends between faces are barely tested. No measured case had a halogen, a precursor or a large ligand, or was on Mo or a silicide."], "members": [{"member": "D0₂₃-ZrAl₃(110)", "rev-vdW-DF2": 1.31, "r²SCAN+rVV10": 1.41, "optB88-vdW": 1.36, "RPBE": 1.51}, {"member": "Mo(111)", "rev-vdW-DF2": 0.49, "r²SCAN+rVV10": 0.52, "optB88-vdW": 0.54, "RPBE": 0.53}, {"member": "Ru(0001)", "rev-vdW-DF2": 0.64, "r²SCAN+rVV10": 0.63, "optB88-vdW": 0.74, "RPBE": 0.72}, {"member": "Ru(10-11)", "rev-vdW-DF2": 0.55, "r²SCAN+rVV10": 0.55, "optB88-vdW": 0.66, "RPBE": 0.71}, {"member": "Ru(10-15)", "rev-vdW-DF2": 1.2, "r²SCAN+rVV10": 1.24, "optB88-vdW": 1.28, "RPBE": 1.26}, {"member": "RuAl(100)", "rev-vdW-DF2": 1.87, "r²SCAN+rVV10": 1.94, "optB88-vdW": 1.94, "RPBE": 1.98}, {"member": "RuAl(110)", "rev-vdW-DF2": 0.67, "r²SCAN+rVV10": 0.65, "optB88-vdW": 0.74, "RPBE": 0.75}, {"member": "tetragonal MoSi₂(112)", "note": "CH2C(C)CH* moves an atom of the slab by 0.79 Å, so it doesn't simply lie on the face as that was cut. The top moves an atom of the slab by 0.87 Å, so it doesn't simply lie on the face as that was cut.", "rev-vdW-DF2": 1.18, "r²SCAN+rVV10": 1.2, "optB88-vdW": 1.3, "RPBE": 1.52}, {"member": "η₂-CuAl(001)", "rev-vdW-DF2": 1.92, "r²SCAN+rVV10": 2.11, "optB88-vdW": 1.89, "RPBE": 2.04}], "agreement": {"margin": 0.05, "all methods but RPBE": {"on_each_member's_sign": {"agree": 9, "disagree": 0}, "on_each_pair's_order": {"agree": 32, "disagree": 0, "too_close_to_tell": 4}}, "all methods": {"on_each_member's_sign": {"agree": 9, "disagree": 0}, "on_each_pair's_order": {"agree": 29, "disagree": 0, "too_close_to_tell": 7}}, "r²SCAN+rVV10 against rev-vdW-DF2": {"on_each_member's_sign": {"agree": 9, "disagree": 0}, "on_each_pair's_order": {"agree": 32, "disagree": 0, "too_close_to_tell": 4}, "mean_difference": 0.0467, "mean_absolute_difference_as_percent_of_the_mean_size": 4.9, "mean_absolute_difference_in_changes_between_members_as_percent_of_their_mean_size": 11.5}, "optB88-vdW against rev-vdW-DF2": {"on_each_member's_sign": {"agree": 9, "disagree": 0}, "on_each_pair's_order": {"agree": 33, "disagree": 0, "too_close_to_tell": 3}, "mean_difference": 0.0689, "mean_absolute_difference_as_percent_of_the_mean_size": 6.9, "mean_absolute_difference_in_changes_between_members_as_percent_of_their_mean_size": 7.7}, "RPBE against rev-vdW-DF2": {"on_each_member's_sign": {"agree": 9, "disagree": 0}, "on_each_pair's_order": {"agree": 30, "disagree": 0, "too_close_to_tell": 6}, "mean_difference": 0.132, "mean_absolute_difference_as_percent_of_the_mean_size": 12.1, "mean_absolute_difference_in_changes_between_members_as_percent_of_their_mean_size": 15.8}}}]}